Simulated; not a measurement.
{"formula": "K2CeTeO6", "space_group": "Fm-3m", "property": "spin–orbit splittings at the band edges", "method": {"name": "r²SCAN with spin–orbit coupling", "program": "dft", "known_error": "In our tests on 11 semiconductors with no atom heavier than tellurium, r²SCAN's split-off energies were typically 5% under the measured ones (in Carrier and Wei, arXiv:cond-mat/0403409), while its gaps are usually too narrow, and its spin splittings have had only one test against measurement (Sakano et al., arXiv:1205.3005)."}, "notes": ["The bands, and so the gap, were made self-consistent with spin–orbit coupling, with no atom moved.", "The crystal has an inversion, which with time reversal keeps every level twofold, so no band's spins are split.", "The remaining notes are on the crystal's structure and ground state.", "The gap in r²SCAN is typically 20 to 30% too narrow, by our tests."], "values": {"r²SCAN_gap_without_the_coupling_eV": 1.93, "r²SCAN_gap_with_the_coupling_eV": 1.85, "valence_top_at": "Γ", "conduction_bottom_at": "X", "valence_split_off_energy_eV": 0.018, "valence_spin_splitting_meV": 0, "valence_spin_splitting_coefficient_α_eV_Å": 0, "conduction_spin_splitting_meV": 0, "conduction_spin_splitting_coefficient_α_eV_Å": 0}, "structure": {"cell": {"a": 8.327}, "sites": [["K", "8c", 0.25, 0.25, 0.25], ["Ce", "4a", 0, 0, 0], ["Te", "4b", 0.5, 0.5, 0.5], ["O", "24e", 0.2679, 0, 0]], "relaxed_in": "r²SCAN", "starting_structure": "a calculated one from the Alexandria database"}, "ground_state": {"method": "r²SCAN", "program": "dft", "energy_above_hull_meV_per_atom": 0, "magnetic_order": "none"}, "notes_on_the_results": {"notes": ["Without the coupling, the valence edge at Γ is a threefold level. With it, the edge there is fourfold, counting spins, and a twofold level lies 18 meV lower, which is the split-off energy.", "Without the coupling, the conduction edge isn't a threefold level that lies clear of the other bands, so it gets no split-off energy."]}, "run_times": {"this_property": ["r²SCAN+SOC single point with band energies (10 atoms, 4×4×4 k-mesh, with a search for the band edges over many further k-points): 5 s on 16 vCPUs (AMD EPYC)."]}}